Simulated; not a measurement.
{"formula": "SrIrIn4", "space_group": "Pmma", "property": "surface energy and work function", "of": {"face": "(0 0 1)", "termination": "Sr, with 2 In at 0.67 Å beneath it as cut"}, "method": {"name": "r²SCAN on a slab", "program": "dft", "known_error": "In our r²SCAN tests, work functions were 0.2 eV too low on average and up to 0.7 (37 faces of 16 crystals), and five elements' mean surface energies within 21% of measurement; compounds' are untested."}, "notes": ["The surface stress is rough: in our test on one face of a metal, it went from 0.8 to 1.9 N/m with the mesh and the thickness.", "The cut breaks 21.2 Sr–In (3.53 Å), 5.3 In–In (3.17 Å) and 5.3 Sr–Ir (3.20 Å) bonds per nm², for the two new faces together.", "The slab is bare and stoichiometric. A learned potential (PET-OMat) chose its cut and starting positions, from which r²SCAN relaxed it. A reconstruction may have been missed, and no other thickness was tried.", "The values leave out spin–orbit coupling."], "structure": {"cell": {"a": 8.693, "b": 4.346, "c": 7.695}, "sites": [["Sr", "2e", 0.25, 0, 0.3948], ["Ir", "2e", 0.25, 0, 0.8107], ["In", "2a", 0, 0, 0], ["In", "2f", 0.25, 0.5, 0.0589], ["In", "4j", 0.067, 0.5, 0.6918]], "relaxed_in": "r²SCAN", "starting_structure": "a calculated one from the Materials Project", "slab": {"atoms": 24, "thickness_A": 15.4, "surface_cell": {"a": 4.35, "b": 8.69, "gamma": 90.0}}}, "values": {"surface_energy_J_per_m2": 0.82, "work_function_eV": 3.13, "tensile_surface_stress_averaged_over_directions_N_per_m": 1.2, "outer_atoms_move_out_from_slab_middle_A": {"Sr": -0.06}}, "ground_state": {"method": "r²SCAN", "program": "dft", "energy_above_hull_meV_per_atom": 0, "magnetic_order": "none"}, "run_times": {"this_property": ["The learned potential PET-OMat, first guess at the structure, which DFT may not use (12 atoms): 12 s on 4 vCPUs (Intel Xeon).", "The learned potential PET-OMat, screening and relaxations of candidate slabs, 3 runs (at most 112 atoms): from 59 s (1 face) to 3.4 min (13 faces) on 16 vCPUs (AMD EPYC), summing to 5.6 min.", "r²SCAN relaxation in a fixed cell, 5 runs (cell with vacuum): from 33 s (24 atoms, 45 k-points, 4 steps) to 2.2 min (48 atoms, 27 k-points, 8 steps) on 16 vCPUs (AMD EPYC), summing to 6.7 min.", "r²SCAN single point, 10 runs: from 22 s (12 atoms, 819 k-points) to 1.9 min (48 atoms, 52 k-points, cell with vacuum) on 16 vCPUs (AMD EPYC), summing to 9.5 min.", "Together these used 5.8 vCPU-hours.", "These runs were for 5 cuts of its faces together."]}}